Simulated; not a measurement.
{"formula": "NaTl2CrF6", "space_group": "Fm-3m", "property": "band gap", "method": {"name": "HSE06, without phonons or spin–orbit coupling, but for the values that name the coupling", "program": "dft", "known_error": "In our tests on 44 magnetic insulators of 3d metals, HSE06 missed the measured gap, mostly an edge of absorption, by 0.7 eV on average, and was usually too wide."}, "notes": ["Excitations within a partly filled d shell can absorb light far below this gap.", "That is with the moments along c, and is only an estimate, since a magnet's band edges may be other states in the two methods.", "The remaining notes are on the crystal's structure and ground state.", "r²SCAN+U can choose the wrong magnetic order, or give one to a crystal that really has none."], "caution": "The crystal's structure or ground state is in some doubt; see the notes after the results.", "structure": {"cell": {"a": 8.418}, "sites": [["Na", "4a", 0, 0, 0], ["Tl", "8c", 0.25, 0.25, 0.25], ["Cr", "4b", 0.5, 0.5, 0.5], ["F", "24e", 0.2717, 0, 0]], "relaxed_in": "r²SCAN+U (U = 1 eV on Cr)", "starting_structure": "a calculated one from the Open Quantum Materials Database"}, "values": {"band_gap_eV": 4.73, "gap_type": "direct", "valence_top_at": "X", "conduction_bottom_at": "X", "least_direct_gap_eV": 4.73, "band_gap_with_spin_orbit_eV": 4.63, "sizes_of_the_largest_moments_within_atomic_spheres_μB": {"Cr": 2.44}}, "ground_state": {"method": "r²SCAN+U", "program": "dft", "energy_above_hull_meV_per_atom": 0, "band_gap_eV": 3.52, "band_gap_with_spin_orbit_eV": 3.42, "magnetic_order": "ferromagnetic", "kind_of_order_is_decided_in_this_method": false}, "notes_on_the_results": {"notes": ["Both edges belong to the majority spin.", "The gap with spin–orbit coupling is HSE06's, less the 0.10 eV that the coupling takes from the gap in r²SCAN+U on this structure.", "The remaining notes are on the crystal's structure and ground state.", "The magnetic order is undecided, since the lowest states are too close to rank with confidence.", "The gap depends on the order: in r²SCAN+U and on the same k-points, another state, with opposed spins and no net moment, has a gap that is 0.17 eV wider."]}, "run_times": {"this_property": ["HSE06 single point (10 atoms, 4×4×4 k-mesh, spin-polarised): 27 s on 16 vCPUs (AMD EPYC)."]}}